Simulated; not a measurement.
{"formula": "MgAuZn4", "space_group": "Cmcm", "property": "relaxed structure and formation energy", "method": {"name": "r²SCAN", "program": "dft", "known_error": "On alloys and other crystals with few anions or none in our tests, it missed measured formation enthalpies by 0.05 eV per atom and volumes by 1.5% on average. Its competing phases and elements may have used any of our builds. Put on one zero, their energies agreed within 0.13 meV per atom in nine of ten, but about one magnetic run in fifty ended in another state."}, "notes": ["The values with spin–orbit coupling rest on a further run, with no atom moved. All the others leave it out.", "The hull is built from a list of measured and predicted phases of these elements, in the same method. Most of those were relaxed by a learned potential and then loosely by DFT, which in a few left the potential's cell as it was.", "In our tests the cohesive energies of 22 transition metals missed by 0.4 eV per atom on average, and a compound carries its elements' errors in proportion.", "The states at the Fermi level are averaged over about 0.1 eV.", "A label such as Zn1 counts that element's sites, in the structure's order.", "The formation energy is relative to hcp Mg, fcc Au and hcp Zn.", "Our list of phases has no other structure of this formula, so none was compared."], "structure": {"cell": {"a": 3.097, "b": 15.333, "c": 8.173}, "sites": [["Mg", "4c", 0, 0.3975, 0.25], ["Au", "4c", 0, 0.7489, 0.25], ["Zn", "4a", 0, 0, 0], ["Zn", "4c", 0, 0.574, 0.25], ["Zn", "8f", 0, 0.1682, 0.0307]], "relaxed_in": "r²SCAN", "before_relaxation": {"source": "a calculated one from the Alexandria database", "space_group": "Cmcm", "cell": {"a": 3.37, "b": 15.718, "c": 7.74}, "sites": [["Mg", "4c", 0, 0.393, 0.25], ["Au", "4c", 0, 0.75, 0.25], ["Zn", "4a", 0, 0, 0], ["Zn", "4c", 0, 0.5689, 0.25], ["Zn", "8f", 0, 0.1645, 0.0432]]}}, "values": {"formation_energy_eV_per_atom": -0.143, "energy_above_hull_meV_per_atom": 68, "cohesive_energy_eV_per_atom": 1.98, "band_gap_eV": 0.0, "states_at_fermi_level_per_eV_per_atom": 0.3, "unenhanced_sommerfeld_coefficient_mJ_per_K2_per_mol_of_atoms": 0.7, "density_g_per_cm3": 8.26, "volume_Å3_per_atom": 16.17, "magnetic_order": "none", "formation_energy_with_spin_orbit_eV_per_atom": -0.152, "band_gap_with_spin_orbit_eV": 0.0, "states_at_fermi_level_with_spin_orbit_per_eV_per_atom": 0.29, "dimensions_of_bonding": 3, "is_polar": false, "nearest_neighbours_Å": {"Zn–Zn": 2.59, "Au–Zn": 2.62, "Mg–Zn": 2.71}, "neighbours": {"Mg": "9 Zn (1 at 2.71, 4 at 2.95 and 4 at 3.01 Å), 2 Au at 2.76 Å and 2 Mg at 3.10 Å", "Au": "7 Zn (2 at 2.62, 4 at 2.67 and 1 at 2.68 Å), 2 Mg at 2.76 Å and 2 Au at 3.10 Å", "Zn1": "8 Zn (2 at 2.59, 4 at 2.80 and 2 at 3.10 Å) and 4 Mg at 3.01 Å [cuboctahedron]", "Zn2": "1 Au at 2.68 Å, 1 Mg at 2.71 Å and 10 Zn (4 at 2.77, 4 at 2.80 and 2 at 3.10 Å) [cuboctahedron]", "Zn3": "7 Zn at 2.59 to 3.10 Å, 3 Au (1 at 2.62 and 2 at 2.67 Å) and 2 Mg at 2.95 Å [anticuboctahedron]"}, "lowest_mixture_of_other_formulas": [{"formula": "MgAuZn", "space_group": "Cmcm", "share_of_atoms": 0.5, "formation_energy_eV_per_atom": -0.421, "structure_is_from": "Alexandria"}, {"formula": "Zn", "share_of_atoms": 0.5}], "energy_above_that_mixture_meV_per_atom": 68}, "notes_on_the_results": {"notes": ["DFT reaches this structure both by itself and after a learned potential has taken the relaxation's first steps. No distortion of lower symmetry was looked for, except any that an order of spins or orbitals brings, so the crystal may be unstable against one.", "No lower state came from starting with parallel spins."]}, "run_times": {"relaxation_and_ground_state": ["The learned potential PET-MAD, first guess at the structure, which DFT may not use (12 atoms): 15 s on 4 vCPUs (AMD EPYC).", "r²SCAN single point, 8 runs (12 atoms): from 15 s (192 k-points, light settings) to 52 s (192 k-points, spin-polarised, light settings) on 4 vCPUs (Intel Xeon), summing to 3.9 min.", "r²SCAN single point, 2 runs (12 atoms, 540 k-points): 12 to 14 s each on 16 vCPUs (Intel Xeon).", "r²SCAN relaxation, 4 runs (12 atoms): from 6 s (192 k-points, 5 steps) to 19 s (540 k-points, 7 steps) on 16 vCPUs, summing to 42 s.", "r²SCAN relaxation (12 atoms, 80 k-points, 5 steps): 26 s on 4 vCPUs (Intel Xeon).", "r²SCAN single point with band energies (12 atoms, 240 k-points, bands at 209 k-points): 23 s on 16 vCPUs (Intel Xeon).", "r²SCAN single point with density of states (12 atoms, 144 k-points, 1,152-point k-mesh for the density of states): 28 s on 16 vCPUs (Intel Xeon).", "r²SCAN+SOC single point with density of states (12 atoms, 144 k-points, 1,152-point k-mesh for the density of states): 40 s on 16 vCPUs (Intel Xeon).", "Together these used 61 vCPU-minutes."]}}